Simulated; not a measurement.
{"formula": "HfZrCo2", "space_group": "Fm-3m", "property": "optical response and colour of a metal", "method": {"name": "r²SCAN", "program": "dft", "known_error": "In our tests on 21 metals, its reflectance near 633 nm missed the measured one by 4 percentage points in the median, but by 19 to 28 in copper, TiN and AuAl₂, and in an earlier test by 38 in VN."}, "notes": ["The spectrum is that of independent particles, without local fields or spin–orbit coupling. The free electrons' damping isn't calculated, but taken as 0.1 eV. The transitions between bands are smeared by 0.1 eV, and their lifetimes, which would smooth peaks and dips, are left out.", "A reflectance is a flat surface's at normal incidence, and the colour is that of its mirror reflection in daylight. They and ε are means over polarisations. The film is free-standing and has that mean ε, and the sunlight is AM1.5G. The sphere is far smaller than the wavelength, and a value for a range is a mean over photon energy.", "These are the figures of the magnetic order that is given, and can change much with that order. The plasma energy and colour can be far off if the moments are false.", "The lowest plasmon is taken as the first energy at which ε₁ rises through zero with an ε₂ under 2, or under 5 if that zero is sharp. The strongest peak of energy loss can lie far higher. Over 8 eV ε₁ often grazes zero, so the plasmon can be many eV wide, and another zero could have counted. Its energy hasn't been tested against measurement.", "The remaining notes are on the crystal's structure and ground state.", "r²SCAN puts the magnetic metals Cr, Fe and Co too low in energy beside many of their compounds, so one that has been made can seem unstable, most of all where that element is among its competing phases.", "r²SCAN can give a metal moments that are too large, or that the real one lacks, and can choose the wrong order."], "structure": {"cell": {"a": 6.378}, "sites": [["Hf", "4a", 0, 0, 0], ["Zr", "4b", 0.5, 0.5, 0.5], ["Co", "8c", 0.25, 0.25, 0.25]], "relaxed_in": "r²SCAN", "starting_structure": "a calculated one from the Materials Project"}, "values": {"unscreened_plasma_energy_of_free_electrons_eV": 4.62, "lowest_plasmon_eV": 14.49, "interband_onset_eV": null, "reflectance_percent": {"450 nm": 50, "550 nm": 44, "633 nm": 44, "650 nm": 44}, "permittivity_at_633_nm": {"ε1": 9.0, "ε2": 15}, "interband_ε2": {"0.5 eV": 20, "0.75 eV": 21, "1 eV": 19, "1.25 eV": 14, "1.5 eV": 12, "2 eV": 15, "3 eV": 19, "5 eV": 13}, "colour_CIELAB": {"L*": 72, "a*": 2, "b*": -5, "C*": 6}, "sunlight_absorbed_by_an_opaque_piece_percent": 50, "daylight_through_a_10_nm_film_percent": 27, "absorption_of_a_small_sphere_in_water_um2_per_um3": {"400 to 700 nm": 10, "700 to 1350 nm": 7.6}, "mean_interband_ε2_from_800_to_2500_nm": 17}, "ground_state": {"method": "r²SCAN", "program": "dft", "energy_above_hull_meV_per_atom": 3, "magnetic_order": "ferromagnetic"}, "notes_on_the_results": {"notes": ["The mean ε₁ first rises through zero at 1.30 eV, but with an ε₂ of 14 that is too damped to count as a plasmon. The lowest zero that is sharp, or has little loss, is the plasmon at 14.49 eV.", "Up to 8 eV, the mean ε₂ of the transitions between bands has a local peak of 21 at 2.8 eV. It is already over 1 at 0.3 eV, the lowest energy that is looked at, so no onset is given. A clear window, in which it stays under 1 just above the plasmon, is looked for only where the plasmon lies under 5 eV.", "Between 0.5 and 5 eV, a small sphere of it in water absorbs with its most prominent peak at 1.36 eV, where its cross-section for each volume is 9.5 μm² per μm³ and ε is 1.7 + 13i. By 5 eV that cross-section has risen further, to 41. The sphere's plasmon needs ε₁ near −3.5 and a small ε₂."]}, "run_times": {"this_property": ["r²SCAN single point with independent-particle optics (4 atoms, 3,456 k-points, 80 bands, k·p interpolation between the k-points, spin-polarised): 1.8 min on 4 vCPUs (AMD EPYC)."]}}